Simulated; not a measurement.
{"formula": "Na2CdSn", "space_group": "P6_3/mmc", "property": "Bader charges", "method": {"name": "r²SCAN, with Bader's analysis of the density", "program": "our DFT code", "known_error": "In our tests on over 100 crystals, our DFT code's and VASP's mean charges of an element differed by 0.01 e in the median, and by about 0.3 e at most, in perchlorates, where our DFT code's match a calculation with all the electrons."}, "notes": ["A Bader charge is not an oxidation state: in a salt it's usually smaller, and in an alloy it also counts how the atoms share the space.", "Our own script averages the atoms' charges, and gives any maximum of the density on a bond between two like atoms of a non-metal or metalloid to those atoms.", "Electrons between the atoms, as in an electride, count as an atom's unless the density has a maximum there.", "The values leave out spin–orbit coupling."], "caution": "The crystal's structure or ground state is in some doubt; see the notes after the results.", "values": {"mean_charges_e": {"Na": 0.79, "Cd": -0.27, "Sn": -1.3}, "mean_basin_volumes_Å3": {"Na": 11.3, "Cd": 35.4, "Sn": 51.0}}, "structure": {"cell": {"a": 4.997, "c": 10.067}, "sites": [["Na", "4f", "1/3", "2/3", 0.5828], ["Cd", "2b", 0, 0, 0.25], ["Sn", "2c", "1/3", "2/3", 0.25]], "relaxed_in": "r²SCAN", "starting_structure": "a measured one from the Crystallography Open Database"}, "ground_state": {"method": "r²SCAN", "program": "our DFT code", "energy_above_hull_meV_per_atom": 0, "magnetic_order": "none"}, "notes_on_the_results": {"notes": ["The remaining notes are on the crystal's structure and ground state.", "Only estimates put some other structures of this formula higher, so one may still be lower. They rest partly on a stored DFT result in our DFT code's r²SCAN+rVV10, shifted by a fit to the scale of our DFT code's r²SCAN, and partly on a structure that a learned potential relaxed, and DFT didn't.", "The ground state's bands, in r²SCAN, touch or overlap only slightly, and that functional can close a real gap."]}, "run_times": {"this_property": ["Our DFT code, r²SCAN single point with Bader charges (8 atoms, 500 k-points): 13 s on 4 vCPUs (AMD EPYC)."]}}